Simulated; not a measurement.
{"formula": "In3SBr7", "space_group": "P3m1", "property": "spin–orbit splittings at the band edges", "method": {"name": "r²SCAN with spin–orbit coupling", "program": "dft", "known_error": "In our tests on 11 semiconductors with no atom heavier than tellurium, r²SCAN's split-off energies were typically 5% under the measured ones (in Carrier and Wei, arXiv:cond-mat/0403409), while its gaps are usually too narrow, and its spin splittings have had only one test against measurement (Sakano et al., arXiv:1205.3005)."}, "notes": ["The bands, and so the gap, were made self-consistent with spin–orbit coupling, with no atom moved.", "Coordinates of k are in the reciprocal axes of the conventional cell.", "The remaining notes are on the crystal's structure and ground state.", "The gap of a halide in r²SCAN+rVV10 is typically 25 to 35% too narrow, by our tests."], "structure": {"cell": {"a": 7.696, "c": 6.232}, "sites": [["In", "3d", 0.1576, 0.8424, 0], ["S", "1a", 0, 0, 0.2246], ["Br", "1b", "1/3", "2/3", 0.7446], ["Br", "3d", 0.4982, 0.5018, 0.2326], ["Br", "3d", 0.8343, 0.1657, 0.7361]], "relaxed_in": "r²SCAN+rVV10", "starting_structure": "a calculated one, made by putting other elements into a structure from the Materials Project or the Crystallography Open Database and relaxing it with the learned potential PET-OMat"}, "values": {"r²SCAN_gap_without_the_coupling_eV": 2.73, "r²SCAN_gap_with_the_coupling_eV": 2.62, "valence_top_at": "near k = (0.17, 0, 0)", "conduction_bottom_at": "Γ", "valence_spin_splitting_meV": 22, "conduction_spin_splitting_meV": 0, "conduction_spin_splitting_coefficient_α_eV_Å": "under 0.05"}, "ground_state": {"method": "r²SCAN+rVV10", "program": "dft", "energy_above_hull_meV_per_atom": 12, "magnetic_order": "none"}, "notes_on_the_results": {"notes": ["Without the coupling, neither edge is a threefold level that lies clear of the other bands, so no split-off energy is given.", "Spins at the valence edge: the band's two branches lie 22 meV apart. The edge lies 0.157 Å⁻¹ from Γ, where time reversal makes them meet, and 15 meV higher than the band there. The mean of the two branches is higher at the edge too, and without the coupling the edge already lies 0.27 Å⁻¹ from Γ. So it has been moved by something besides the splitting, and no linear coefficient describes it. Close to Γ the band's branches part by 2αk, with α of 0.27 eV Å across [0 0 1] and next to nothing along it, which doesn't count as the edge's.", "Spins at the conduction edge: the band's two branches lie within 1 meV of each other. Near Γ they have no splitting that is linear in k, or one with a coefficient under 0.05 eV Å. The fit gives about 0.013, which is too small to be resolved here."]}, "run_times": {"this_property": ["r²SCAN single point, 2 runs (11 atoms): 16 s (36 k-points) and 21 s (150 k-points) on 4 vCPUs (Intel Xeon).", "r²SCAN single point with band energies, 4 runs (11 atoms, 36 k-points): from 15 s (bands at 11 k-points) to 23 s (bands at 40 k-points) on 4 vCPUs (Intel Xeon), summing to 69 s.", "r²SCAN+SOC single point with band energies (11 atoms, 36 k-points, with a search for the band edges over many further k-points): 36 s on 16 vCPUs (Intel Xeon).", "Together these used 17 vCPU-minutes."]}}